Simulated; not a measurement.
{"formula": "Ni8Ir", "space_group": "I4/mmm", "property": "surface energy and work function", "of": {"face": "(1 0 0)", "termination": "3 Ni, with Ni2Ir at 1.25 Å beneath it as cut"}, "method": {"name": "r²SCAN on a slab", "program": "dft", "known_error": "In our r²SCAN tests on four faces of Fe and Ni, work functions were 0.25 to 1.0 eV too low, and Fe's mean surface energy matched measurement; other magnets' are untested."}, "notes": ["The slab was started in the crystal's magnetic order, and no other was tried at the face.", "The surface stress is rough: in our test on one face of a metal, it went from 0.8 to 1.9 N/m with the mesh and the thickness.", "The moments are sizes, for each element's outermost atoms, however deep those lie. Each is within a sphere whose radius is about 0.4 of its atom's shortest bond, so a change in that bond at the face changes the value by that alone.", "The cut breaks 60.2 Ni–Ni (2.48 to 2.51 Å) and 7.5 Ni–Ir (2.51 Å) bonds per nm², for the two new faces together.", "The slab is bare and stoichiometric. A learned potential (PET-OMat) chose its cut and starting positions, from which r²SCAN relaxed it. A reconstruction may have been missed, and no other thickness was tried.", "The values leave out spin–orbit coupling.", "The remaining notes are on the crystal's structure and ground state.", "The magnetic orders were compared without spin–orbit coupling, which is strong on Ir, and can change which is lowest.", "r²SCAN can give a metal moments that are too large, or that the real one lacks, and can choose the wrong order."], "values": {"surface_energy_J_per_m2": 2.38, "work_function_eV": 4.46, "tensile_surface_stress_averaged_over_directions_N_per_m": 1.6, "outer_atoms_move_out_from_slab_middle_A": {"Ni": -0.1}, "moment_within_spheres_of_topmost_atoms_μB": {"Ni": 0.98, "Ir": 0.87}, "their_moment_within_spheres_in_the_crystal_μB": {"Ni": 0.85, "Ir": 0.9}}, "structure": {"cell": {"a": 7.481, "c": 3.551}, "sites": [["Ni", "8h", 0.3318, 0.3318, 0], ["Ni", "8i", 0.3359, 0, 0], ["Ir", "2a", 0, 0, 0]], "relaxed_in": "r²SCAN", "starting_structure": "a calculated one from the Alexandria database", "slab": {"atoms": 27, "thickness_A": 11.2, "surface_cell": {"a": 3.55, "b": 7.48, "gamma": 90.0}}}, "ground_state": {"method": "r²SCAN", "program": "dft", "energy_above_hull_meV_per_atom": 10, "magnetic_order": "ferromagnetic"}, "run_times": {"this_property": ["The learned potential PET-OMat, first guess at the structure, which DFT may not use (9 atoms): 10 s on 4 vCPUs (AMD EPYC).", "The learned potential PET-OMat, screening and relaxations of candidate slabs, 3 runs (at most 96 atoms): from 38 s (1 face) to 79 s (13 faces) on 16 vCPUs, summing to 2.8 min.", "r²SCAN relaxation in a fixed cell, 2 runs (spin-polarised, cell with vacuum, 4 steps): 43 s (27 atoms, 55 k-points) and 2.4 min (54 atoms, 25 k-points) on 16 vCPUs (Intel Xeon).", "r²SCAN relaxation in a fixed cell (18 atoms, 121 k-points, spin-polarised, cell with vacuum, 4 steps): 5 s on one H100 GPU.", "r²SCAN single point, 3 runs (spin-polarised, cell with vacuum): from 47 s (18 atoms, 256 k-points) to 5.7 min (54 atoms, 64 k-points) on 16 vCPUs, summing to 12 min.", "r²SCAN single point, 3 runs (9 atoms, spin-polarised): from 2.8 min (3,328 k-points) to 3.6 min (2,304 k-points) on 4 vCPUs, summing to 9.5 min.", "Together these used 5.4 vCPU-hours and 5 s of an H100.", "These runs were for 3 cuts of its faces together."]}}